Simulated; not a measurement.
{"formula": "FeGe", "space_group": "P2_13", "property": "phonon-limited electrical resistivity", "method": {"name": "An attempt at harmonic phonons and their coupling to each spin's electrons by linear response in PBEsol, without spin–orbit coupling", "program": "dft", "known_error": "It leaves out magnons and disorder of the spins, and in our tests it gave 0.24 to 0.79 times the measured resistivities of seven magnets that are ordered at 300 K, and Fe's current a polarisation of 21%, against 77% measured in a film (arXiv:2412.20531)."}, "notes": ["It's in PBEsol since the DFT code's linear response in r²SCAN doesn't take magnets.", "The remaining notes are on the crystal's structure and ground state.", "A real form can lie above another if it is made at high pressure or temperature. DFT can also misrank two forms, as r²SCAN puts rutile above anatase, and hcp Co above bcc.", "r²SCAN puts the magnetic metals Cr, Fe and Co too low in energy beside many of their compounds, so one that has been made can seem unstable, most of all where that element is among its competing phases.", "r²SCAN can give a metal moments that are too large, or that the real one lacks, and can choose the wrong order."], "caution": "Some of these results are doubtful; see the notes after them.", "structure": {"cell": {"a": 4.723}, "sites": [["Fe", "4a", 0.1146, 0.1146, 0.1146], ["Ge", "4a", 0.4074, 0.4074, 0.4074]], "relaxed_in": "r²SCAN", "starting_structure": "a measured one from the Crystallography Open Database"}, "values": {"resistivity_300K_microohm_cm": null}, "measured": ["The measured Curie temperature is 278 K, where helical order sets in, from the heat capacity, on single crystals (Wilhelm et al., arXiv:1610.00862, 2016)."], "ground_state": {"method": "r²SCAN", "program": "dft", "energy_above_hull_meV_per_atom": 164, "magnetic_order": "antiferromagnetic"}, "notes_on_the_results": {"notes": ["No value is given. On its mesh of k-points, and without spin–orbit coupling, PBEsol gives it a gap, so the linear response wasn't started. The crystal may be a semiconductor, or a semimetal whose small pockets that mesh misses.", "The run wasn't on the structure given, but on the one to which it relaxes again in PBEsol.", "The remaining notes are on the crystal's structure and ground state.", "Another structure of this formula, one from the Materials Project in space group P6/mmm, lies 105 meV per atom below the crystal.", "In its magnetic order, a distortion strains the crystal by up to 1.7% and shifts atoms by up to 0.09 Å, which is averaged out in the structure that is given."]}, "run_times": {"this_property": ["PBEsol single point, 2 runs (8 atoms): 11 s (384 k-points) and 14 s (96 k-points, spin-polarised) on 4 vCPUs (AMD EPYC).", "PBEsol relaxation, 2 runs (8 atoms): 17 s (896 k-points, 6 steps) and 29 s (360 k-points, spin-polarised, 8 steps) on 16 vCPUs (AMD EPYC).", "PBEsol relaxation, 2 runs (8 atoms): 17 s (200 k-points, 5 steps) and 19 s (392 k-points, 4 steps) on 4 vCPUs (AMD EPYC).", "Together these used 16 vCPU-minutes."]}}